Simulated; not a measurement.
{"formula": "EuZnGeS4", "space_group": "Fddd", "property": "a calculation that gave no result", "of": "relaxed structure and ground state", "method": {"name": "vdW-DF3-opt2", "program": "VASP 6.6.1", "in_general": "The crystal is relaxed with density functional theory in VASP, a plane-wave PAW code, using vdW-DF3-opt2, a nonlocal van der Waals functional, with spin. DFT starts from a learned potential's guess (PET-MAD or PET-OMat) where that lies near the starting structure, and from the starting structure too where the guess goes far. A few collinear magnetic orders are tried wherever a moment survives, and the relaxation keeps the starting symmetry unless such an order lowers it. All this is at 0 K, for perfectly ordered crystals, without zero-point energy, spin–orbit coupling or a Hubbard U. VASP gives the energies, forces and stresses, and our own optimiser moves the atoms and the cell, with the stress corrected for the finite cutoff.", "caveats": ["Its measured Zn–S and Ge–S bonds are about equally long, so Zn and Ge are probably mixed in the real crystal. Here they are ordered."]}, "notes": ["Its times may leave out other runs that it had begun."], "structure": {"relaxed_in": null, "starting_structure": "a measured one from the Crystallography Open Database", "before_relaxation": {"space_group": "Fddd", "origin_choice": 2, "cell": {"a": 12.234, "b": 20.398, "c": 20.682}, "sites": [["Eu", "8a", 0.125, 0.125, 0.125], ["Eu", "8b", 0.125, 0.125, 0.625], ["Eu", "16g", 0.125, 0.125, 0.3732], ["Zn", "32h", 0.0862, 0.3041, 0.2498], ["Ge", "32h", 0.1241, 0.2625, 0.7505], ["S", "32h", 0.0007, 0, 0.9167], ["S", "32h", 0.0013, 0.2503, 0.667], ["S", "32h", 0.0044, 0.345, 0.4991], ["S", "32h", 0.0149, 0.0794, 0.7512]]}}, "notes_on_the_results": {"notes": ["It was stopped before it finished."]}, "run_times": {"this_calculation": ["The learned potential PET-OMat, first guess at the structure, which DFT may not use (56 atoms): 8 s on 4 vCPUs (Intel Xeon).", "VASP, vdW-DF3-opt2 single point, 11 runs (56 atoms, spin-polarised): from 38 min (4 k-points, light settings) to 6.3 h (3×3×3 k-mesh, light settings) on 32 vCPUs, summing to 38 h.", "The learned potential PET-OMat, finite-difference Hessian to precondition DFT's relaxation, 3 runs (56 atoms): 14 to 20 s each on 4 vCPUs, summing to 48 s.", "VASP, vdW-DF3-opt2 relaxation (56 atoms, 16 k-points, spin-polarised, 4 steps): 5.1 h on 32 vCPUs (AMD EPYC).", "VASP, vdW-DF3-opt2 relaxation, unfinished, 2 runs (56 atoms, spin-polarised): 5.0 h (3×3×3 k-mesh) and 10 h (2×2×2 k-mesh) on 32 vCPUs (Intel Xeon).", "VASP, vdW-DF3-opt2 single point, unfinished (56 atoms, 45 k-points, spin-polarised): 10 h on 32 vCPUs (Intel Xeon).", "Together these used 2184 vCPU-hours."]}}